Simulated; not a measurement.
{"formula": "LuNbO4", "space_group": "P2/c", "property": "point defect", "of": {"defect": "Nb vacancy"}, "method": {"name": "r²SCAN supercell at one k-point, searched from several starting structures in PBEsol, corrected for its size, and set against HSE06's band edges", "program": "VASP 6.6.1, with our DFT code for the band edges and the permittivity, and pydefect 0.10.1 for the correction"}, "notes": ["Charges from +3 to −5 were calculated, in a supercell of 96 atoms whose images lie 10.7 Å apart. There, at one mean-value k-point, away from Γ, VASP relaxed 80 defect structures with PBEsol, and then, with r²SCAN, the best at each charge that the defect held. A relaxation stops, often at its first step in the second functional, once it is predicted to gain under 4 meV more in the first or 8 meV in the second, and that gain is counted. One that runs out of steps may have up to 50 meV left. The size correction (after Kumagai and Oba) uses a static permittivity of 15 to 23 by axis.", "Only the nearest neighbours are listed, so longer bonds may be left out.", "The remaining notes are on the crystal's structure and ground state.", "In a wide-gap oxide of Ti, V, Nb, Ta, Mo or W, the gap in r²SCAN is typically 0 to 15% below the measured edge of absorption, by our tests."], "caution": "Some of these results are doubtful; see the notes after them.", "values": {"stable_charges": null, "transition_levels": null}, "structure": {"cell": {"a": 5.051, "b": 5.358, "c": 5.246, "beta": 95.29}, "sites": [["Lu", "2e", 0, 0.2409, 0.25], ["Nb", "2f", 0.5, 0.7088, 0.25], ["O", "4g", 0.2503, 0.0744, 0.5891], ["O", "4g", 0.2605, 0.4403, 0.9799]], "relaxed_in": "r²SCAN", "starting_structure": "a calculated one from the Materials Project"}, "ground_state": {"method": "r²SCAN", "program": "our DFT code", "energy_above_hull_meV_per_atom": 0, "magnetic_order": "none"}, "notes_on_the_results": {"notes": ["The band edges are HSE06's, by our DFT code, 5.0 eV apart. Aligned by the mean electrostatic potential, HSE06's valence-band top lies 0.74 eV below r²SCAN's, and its conduction-band bottom 0.44 eV above r²SCAN's, whose gap is 3.80 eV with the supercell's settings. Unless it is said below, a deep level stays put while those edges move, so its depth changes by that edge's shift.", "The defect's levels aren't settled, since at a charge of −1 a run didn't finish or didn't settle.", "The study goes on without counting those runs of the defect, so none of the numbers below is settled. That leaves no calculated state at a charge of −1, though one there may be stable. It may lie far lower, so any formation energy below may be far too high, and any charge beyond those that were calculated is a guess. As the Fermi level rises through the gap, the defect's charge goes from +3 to +2, then 0, then −2, then −5. (+3/+2) lies 0.08 eV above the valence-band top and 4.89 eV below the conduction-band bottom. (+2/0) lies 1.09 eV above the valence-band top and 3.88 eV below the conduction-band bottom. It takes more than one electron at once (negative U), and there the charge +1 lies 0.15 eV higher. (0/−2) isn't settled: at a charge of −1, a state that holds its hole may be missing. Whatever that state's energy, the charges 0 and −2 cross 2.33 eV above the valence-band top and 2.64 eV below the conduction-band bottom. The charge of 0 may not be stable at all, since the state at a charge of −1 may lie lower. (−2/−5) lies 2.68 eV above the valence-band top and 2.29 eV below the conduction-band bottom. It takes more than one electron at once (negative U), and there the charge −3 lies 0.33 eV higher and −4 lies 0.45 eV higher.", "At a charge of −5, its 4 nearest O (at first 1.86 to 1.96 Å away) move by 0.2 to 0.4 Å outwards. At a charge of −2, with one unpaired electron and 93% of the atoms' spin on two O, its 4 nearest O (at first 1.86 to 1.96 Å away) move by up to 0.4 Å outwards and 0.2 Å inwards, and two O have formed a bond of 1.34 Å. At a charge of 0, with one unpaired electron and 63% of the atoms' spin on two O, one O atom nearby moves 2.1 Å, into the empty site, and then has 2 O at 1.35 to 1.41 Å. At a charge of +2, with one unpaired electron and 89% of the atoms' spin on three O, one O atom nearby moves 2.6 Å, into the empty site, and then has 2 O at 1.33 to 1.38 Å, while one other O atom moves 1.5 Å, and 5 atoms have between them formed 3 O–O bonds of 1.33 to 1.49 Å. At a charge of +3, one O atom nearby moves 2.5 Å, into the empty site, and then has 2 O at 1.30 to 1.35 Å, while one other O atom moves 1.5 Å, and 5 atoms have between them formed 3 O–O bonds of 1.30 to 1.47 Å.", "Formation energy, not settled: 5.07 eV with the Fermi level in mid-gap (3.13 eV at the valence-band top and −6.78 eV at the conduction-band bottom), under the conditions of growth that favour the defect most, with a chemical potential, counted from the element at 0 K, of −8.12 eV for Nb, in equilibrium with O₂ gas at 1000 K and 1 bar and solid Lu₂O₃ from the Materials Project. Under the conditions that favour it least, it costs 7.98 eV more. Where the energy is below zero, the defect would form until it had moved the Fermi level.", "At a charge of −4 the defect can capture an electron from the conduction-band bottom, which frees 2.75 eV. Its luminescence isn't settled, since its levels aren't, so these numbers are only for information. The atoms then move, by 3.2 amu^½ Å in mass-weighted distance, and give 1.21 eV to phonons, so the emission peaks at 1.53 eV. Of that relaxation, 0.29 eV is the correction for the cell's size, mostly for the ions' polarisation beyond it. The motion and its forces are only those within the cell. By the forces that set off that motion, the phonons' mean energy is 49 meV, and so the Huang–Rhys factor is 25. That makes the band 0.57 eV wide at half its height in the cold, and 0.67 eV at 300 K. The two states' parabolas cross 0.48 eV up, which is the classical barrier to capture without light. Any error in HSE06's gap passes into these energies. This capture is at the level (−4/−5), 2.23 eV above the valence-band top and 2.75 eV below the conduction-band bottom. That isn't among the levels above, since the state at a charge of −4 misses being stable by 0.45 eV where it comes nearest. In that state, with one unpaired electron and 73% of the atoms' spin on one O, its 4 nearest O (at first 1.86 to 1.96 Å away) move by 0.1 to 0.4 Å outwards.", "At a charge of −1 at least one starting structure didn't settle, or rearranged the whole cell, and is left out. At a charge of −3 or above, the vacancy's holes can bond the anions around it in many ways. So further starting structures brought those anions together, or moved one towards the empty site. The most promising new structures, if any, were also relaxed in r²SCAN, and count where it finds them clearly lower. A still lower one isn't ruled out. That near the valence-band top, and at so high a charge, (+3/+2) may not lie in the gap at all, given the error of the correction for the cell's size. At a charge of −5 the correction for the cell's size is 3.1 eV. It takes the charge as a point, and hasn't been tested here at so high a charge, so what rests on that state is less sure than usual.", "Another form of this crystal is 5 meV per atom lower, so this one may be unstable to a distortion that this supercell can't hold."], "on_the_method": {"known_error": "This sort of defect wasn't checked systematically, but donors' levels deeper than 0.1 eV were 0.4 eV from measured ones on average, and anion vacancies' 0.6 eV; formation energies were 0.5 eV off for Schottky and Frenkel pairs, nearly all in halides, and a like calculation of neutral oxygen vacancies was 0.8 eV off."}}, "run_times": {"this_property": ["Our DFT code, r²SCAN single point (12 atoms, 72 k-points): 8 s on 4 vCPUs (Intel Xeon).", "Our DFT code, HSE06 single point with band energies (12 atoms, 40 k-points, bands at 3 k-points): 52 s on 16 vCPUs (AMD EPYC).", "Our DFT code, r²SCAN single point with band energies (12 atoms, 160 k-points, bands at 4 k-points): 13 s on 4 vCPUs (Intel Xeon).", "Our DFT code, r²SCAN DFPT Γ-point phonons, permittivity and Born charges with their ground state (12 atoms, 72 k-points, further k-points of its own for the field's response): 25 s on 16 vCPUs (AMD EPYC).", "pydefect, finite-size charge corrections, 88 runs: 2 to 4 s each on 4 vCPUs, summing to 3.4 min.", "Its runs, timed or not, include those on the perfect crystal, and any on an element, but not those behind its hull of competing phases."]}}